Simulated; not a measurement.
{"formula": "V3MoRu2", "space_group": "P4/mmm", "property": "magnetic ground state among collinear orders", "method": {"name": "r²SCAN", "program": "dft", "known_error": "On metals of V to Ni other than oxides and halides in our tests, it told rightly whether a magnet has a net moment or is an antiferromagnet in 82 of 96, made strong magnets' net moments 14% too large on average, and gave moments to 13 of 22 that have no magnetic order. Its competing phases and elements may have used any of our builds. Put on one zero, their energies agreed within 0.13 meV per atom in nine of ten, but about one magnetic run in fifty ended in another state."}, "notes": ["The moments are spins alone, and a site's is that within a sphere whose radius is about 0.4 of its atom's shortest bond.", "A label such as V1 counts that element's sites, in the structure's order.", "The polarisation is averaged over about 0.1 eV.", "Moments that are too large can reverse the polarisation's sign, as they do in iron.", "In our tests r²SCAN made most magnetic metals' net moments too large, a few by over half. A weak moment can be several times too large, and even a large one may not be real."], "caution": "Some of these results are doubtful; see the notes after them.", "structure": {"cell": {"a": 3.008, "c": 9.067}, "sites": [["V", "1a", 0, 0, 0], ["V", "2g", 0, 0, 0.3351], ["Mo", "1d", 0.5, 0.5, 0.5], ["Ru", "2h", 0.5, 0.5, 0.1653]], "relaxed_in": "r²SCAN", "starting_structure": "a calculated one from the Alexandria database"}, "values": {"magnetic_order": "ferromagnetic", "kind_of_order_is_decided_in_this_method": true, "net_moment_μB_per_formula_unit": 0.68, "magnetisation_T": 0.096, "site_moments_μB": {"V1": 0.68, "V2": 0.11, "Mo": -0.08, "Ru": -0.1}, "spin_polarisation_at_fermi_level_percent": 52, "list_of_orders": [{"order": "parallel spins", "energy_meV_per_magnetic_atom": 0}, {"order": "spins opposed in none of the V1–V1 pairs at 3.01 Å and all at 9.07 Å", "energy_meV_per_magnetic_atom": 9.6}, {"order": "spins opposed in 1/4 of the V1–V1 pairs at 3.01 Å and all at 9.07 Å (0.4 μB on V)", "energy_meV_per_magnetic_atom": 12.8}, {"order": "spins opposed in half of the V1–V1 pairs at 3.01 Å and all at 9.07 Å (0.4 μB on V)", "energy_meV_per_magnetic_atom": 15.5}]}, "ground_state": {"method": "r²SCAN", "program": "dft", "energy_above_hull_meV_per_atom": 23}, "notes_on_the_results": {"notes": ["By their coarse meshes of k-points, the list's energies can be several meV off.", "Another structure of this formula, one from Alexandria in space group Cmmm, lies 17 meV per atom below the crystal.", "This is the lowest state found from 13 collinear starts. The list's distances and energies, per magnetic atom, are from rougher runs with fewer k-points, on the structure relaxed from parallel spins. With the full k-points, and relaxed only where that promised a gain, the best other state lies 5.4 meV per magnetic atom higher. The list leaves out further states, from +21 up. The atoms that count as magnetic here are 1/3 of the V."]}}